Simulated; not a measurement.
{"material": "amorphous CaHfO₃ on GaN", "family": "amorphous insulators on GaN and silicon carbide", "design": {"channel": "GaN", "host": "Hf", "guest": "Ca", "share": 0.5, "nitrogen": 0}, "what": "one cell of amorphous CaHfO₃", "formula": "Ca21Hf21O63", "method": "Quenched from the melt with the learned potential PET-MAD, which also gave the vibrations, and relaxed with its cell in r²SCAN (our DFT code). The gap with vibrations is from one snapshot, so its difference from the gap at rest is noisy. A gap is at Γ. It passes over one filled level for every 20 anions, and up to as many empty ones that are spread over fewer than ten atoms. The optical permittivity is from r²SCAN in VASP.", "check_against_measurements": {"summary": "Barriers for holes were compared with 18 photoemission values from three groups, mostly of simple oxides on GaN. A change of insulator within one group's values was 0.63 eV off, against 1.03 eV for predicting no change, but among the metal oxides alone it was hardly better than predicting no change. Barriers for electrons failed the same check (1.6 eV off, no better than no change), and oxynitrides, the interface's own dipole and the other properties are unchecked.", "properties": {"barrier for holes": {"bar": "missed, with an error in a change of 0.63 eV, where 0.5 was allowed and predicting no change gives 1.03", "least_change_taken_as_resolved": "0.65 eV"}}, "failed": {"barrier for electrons": "an error in a change of 1.63 eV, against a bar of 0.50 and 1.60 for predicting no change"}}, "known_limit": "Against 12 measured cases on GaN and SiC, ten of this method's conduction edges were within about 0.8 eV, as often high as low. MgO's was about 3 eV too low, and that of an oxide of Al and Ti 1.5 eV too high. So a change in the barrier for electrons between insulators was no better than predicting none.", "caveats": ["By our own rule, a cell is partly crystallised if its cations' strongest Bragg peak is over half a perfect crystal's. Glassy ones have 0.15 to 0.4 of it, and some lie between.", "The hybrid's gaps of these glasses can miss those of real films by about 2 eV either way. Silica's is 9.9 eV against a measured 8.9 (Afanas'ev and Stesmans, 2000), and MgO's barriers on GaN are 2.3 eV for holes and 0.1 for electrons, against a measured 1.2 and 2.8 (Supardan and colleagues, 2019)."], "quench_ps": 13.8, "partly_crystallised": false, "density_g_cm3": 5.783, "optical_permittivity_zz": 3.357, "gap_ev": {"r2scan": 4.177, "hse06": 5.186, "dielectric_dependent_pbe0": 6.36, "dielectric_dependent_pbe0_with_vibrations": 6.183}, "cations": {"Ca": {"anions_around": 5.857, "median_bond_angstrom": 2.387}, "Hf": {"anions_around": 5.476, "median_bond_angstrom": 2.057}}, "largest_force_left_ev_angstrom": 0.019, "structure_from_learned_potential": {"lattice_angstrom": [[11.731, 0.0, 0.0], [0.0, 11.731, 0.0], [0.0, 0.0, 11.731]], "sites_fractional": [["O", 0.9714, 0.7729, 0.9855], ["Ca", 0.3476, 0.6703, 0.3898], ["Ca", 0.5287, 0.5483, 0.1819], ["Hf", 0.3085, 0.376, 0.1495], ["Ca", 0.9417, 0.9437, 0.9015], ["O", 0.378, 0.3431, 0.5182], ["O", 0.6885, 0.6869, 0.5388], ["Ca", 0.5815, 0.5351, 0.5104], ["O", 0.0776, 0.0061, 0.0542], ["O", 0.8984, 0.3311, 0.6931], ["Ca", 0.6036, 0.0542, 0.3355], ["O", 0.3829, 0.4746, 0.0313], ["O", 0.9481, 0.52, 0.8812], ["Ca", 0.6177, 0.7139, 0.9033], ["O", 0.9279, 0.3513, 0.043], ["O", 0.6559, 0.1496, 0.1612], ["O", 0.5203, 0.7194, 0.3051], ["O", 0.5708, 0.2324, 0.3798], ["O", 0.9417, 0.6157, 0.6615], ["Ca", 0.1566, 0.7965, 0.0319], ["O", 0.7514, 0.9046, 0.6566], ["O", 0.2492, 0.7623, 0.205], ["Ca", 0.7714, 0.4715, 0.7136], ["O", 0.1533, 0.4012, 0.569], ["O", 0.1428, 0.411, 0.1453], ["O", 0.0924, 0.0038, 0.2899], ["O", 0.1909, 0.6199, 0.6699], ["Hf", 0.2973, 0.468, 0.6157], ["O", 0.4862, 0.6958, 0.052], ["O", 0.1599, 0.8898, 0.6671], ["O", 0.2355, 0.0927, 0.5572], ["Hf", 0.96, 0.9793, 0.1797], ["Hf", 0.1214, 0.0518, 0.6772], ["Hf", 0.3614, 0.6311, 0.9566], ["O", 0.1641, 0.7539, 0.4558], ["O", 0.6928, 0.8984, 0.4095], ["O", 0.5257, 0.8867, 0.763], ["O", 0.9421, 0.8027, 0.5199], ["Hf", 0.8865, 0.7107, 0.1336], ["O", 0.5018, 0.0389, 0.5057], ["Ca", 0.4818, 0.171, 0.0467], ["Hf", 0.9034, 0.6808, 0.8558], ["O", 0.2809, 0.2402, 0.0392], ["O", 0.1207, 0.3489, 0.8908], ["O", 0.5981, 0.9208, 0.1862], ["O", 0.3079, 0.7921, 0.9045], ["Hf", 0.4364, 0.3439, 0.3605], ["Ca", 0.8538, 0.9644, 0.4864], ["O", 0.1824, 0.6042, 0.9761], ["Hf", 0.6624, 0.978, 0.7987], ["Hf", 0.0794, 0.7427, 0.6147], ["Ca", 0.2353, 0.0903, 0.1745], ["O", 0.7094, 0.133, 0.7414], ["O", 0.965, 0.8067, 0.7552], ["Hf", 0.3482, 0.9795, 0.4925], ["Hf", 0.6557, 0.3118, 0.2396], ["O", 0.5817, 0.4447, 0.3417], ["Ca", 0.0073, 0.1943, 0.9672], ["O", 0.4453, 0.2321, 0.8682], ["O", 0.31, 0.9452, 0.3329], ["Hf", 0.8646, 0.1734, 0.6787], ["Hf", 0.2815, 0.264, 0.8667], ["O", 0.8655, 0.0679, 0.0517], ["O", 0.0376, 0.2739, 0.3567], ["O", 0.9799, 0.0964, 0.7892], ["Hf", 0.7061, 0.0037, 0.0711], ["Ca", 0.3816, 0.9713, 0.8891], ["O", 0.3887, 0.829, 0.5439], ["O", 0.6122, 0.4014, 0.6429], ["Ca", 0.3559, 0.734, 0.7046], ["O", 0.9605, 0.5584, 0.1177], ["O", 0.4603, 0.6107, 0.8235], ["Ca", 0.1923, 0.2554, 0.4564], ["Ca", 0.5198, 0.4092, 0.8183], ["Hf", 0.8173, 0.7441, 0.6241], ["Ca", 0.4185, 0.8492, 0.1649], ["Ca", 0.9712, 0.4053, 0.2377], ["Ca", 0.5785, 0.8542, 0.5615], ["O", 0.6951, 0.4392, 0.1316], ["O", 0.4012, 0.587, 0.551], ["O", 0.0145, 0.8095, 0.2122], ["Hf", 0.8983, 0.1989, 0.3975], ["Ca", 0.047, 0.4536, 0.7154], ["O", 0.3694, 0.0082, 0.0722], ["O", 0.8083, 0.8754, 0.1577], ["Hf", 0.077, 0.4754, 0.0021], ["O", 0.3029, 0.2528, 0.2898], ["O", 0.3579, 0.4851, 0.2846], ["O", 0.7732, 0.6665, 0.2509], ["O", 0.8695, 0.06, 0.3104], ["Ca", 0.5928, 0.2206, 0.5792], ["O", 0.5892, 0.0376, 0.9485], ["O", 0.7849, 0.647, 0.9982], ["O", 0.7813, 0.1664, 0.5238], ["O", 0.7541, 0.674, 0.7737], ["Hf", 0.1556, 0.8451, 0.3146], ["O", 0.3225, 0.4018, 0.7674], ["O", 0.8127, 0.313, 0.3113], ["Hf", 0.8039, 0.4671, 0.0078], ["Hf", 0.6692, 0.7942, 0.2831], ["O", 0.7022, 0.4341, 0.8838], ["O", 0.2231, 0.1148, 0.8027], ["O", 0.9905, 0.1066, 0.5638], ["O", 0.4861, 0.3207, 0.1764], ["O", 0.7523, 0.8964, 0.9169]]}, "structure_after_r2scan": {"lattice_angstrom": [[11.778, -0.153, 0.156], [-0.153, 11.631, -0.258], [0.156, -0.258, 11.744]], "sites_fractional": [["O", 0.9702, 0.7726, 0.9837], ["Ca", 0.3488, 0.6725, 0.4055], ["Ca", 0.533, 0.5538, 0.187], ["Hf", 0.3055, 0.3836, 0.1536], ["Ca", 0.9403, 0.9415, 0.8993], ["O", 0.3773, 0.3394, 0.5188], ["O", 0.6864, 0.6887, 0.5451], ["Ca", 0.5816, 0.5319, 0.5209], ["O", 0.0801, 0.0048, 0.0517], ["O", 0.8957, 0.3251, 0.6792], ["Ca", 0.6346, 0.0657, 0.3464], ["O", 0.3851, 0.4782, 0.0351], ["O", 0.9511, 0.5152, 0.8817], ["Ca", 0.624, 0.7158, 0.9086], ["O", 0.9279, 0.348, 0.043], ["O", 0.6614, 0.1577, 0.1612], ["O", 0.5131, 0.7312, 0.309], ["O", 0.5655, 0.2375, 0.3795], ["O", 0.943, 0.6086, 0.6616], ["Ca", 0.1583, 0.8021, 0.0193], ["O", 0.7594, 0.9068, 0.657], ["O", 0.2413, 0.7701, 0.1869], ["Ca", 0.7705, 0.4634, 0.7131], ["O", 0.1565, 0.3896, 0.575], ["O", 0.1425, 0.4216, 0.1453], ["O", 0.0925, 0.0036, 0.2891], ["O", 0.191, 0.6188, 0.6663], ["Hf", 0.2992, 0.4621, 0.6214], ["O", 0.4911, 0.703, 0.0581], ["O", 0.153, 0.8919, 0.6604], ["O", 0.2375, 0.0933, 0.557], ["Hf", 0.961, 0.9784, 0.1778], ["Hf", 0.1169, 0.0537, 0.6729], ["Hf", 0.3666, 0.635, 0.9631], ["O", 0.1627, 0.7477, 0.4474], ["O", 0.7011, 0.8964, 0.4082], ["O", 0.5273, 0.8884, 0.7585], ["O", 0.9437, 0.7902, 0.5186], ["Hf", 0.8809, 0.7105, 0.1308], ["O", 0.5053, 0.0375, 0.5027], ["Ca", 0.484, 0.1753, 0.0487], ["Hf", 0.9047, 0.6746, 0.8524], ["O", 0.2766, 0.2433, 0.0404], ["O", 0.1217, 0.3476, 0.8914], ["O", 0.5985, 0.933, 0.1908], ["O", 0.3176, 0.7928, 0.9036], ["Hf", 0.4336, 0.3457, 0.3592], ["Ca", 0.868, 0.9537, 0.4759], ["O", 0.1869, 0.6052, 0.9719], ["Hf", 0.6638, 0.979, 0.7995], ["Hf", 0.0804, 0.7363, 0.6099], ["Ca", 0.2312, 0.0947, 0.169], ["O", 0.704, 0.135, 0.7427], ["O", 0.9639, 0.8035, 0.7542], ["Hf", 0.3506, 0.9773, 0.4951], ["Hf", 0.6563, 0.3197, 0.2428], ["O", 0.5796, 0.4526, 0.3451], ["Ca", 0.0102, 0.1922, 0.9663], ["O", 0.4417, 0.223, 0.867], ["O", 0.308, 0.9377, 0.3383], ["Hf", 0.859, 0.1653, 0.6738], ["Hf", 0.2804, 0.263, 0.8687], ["O", 0.8698, 0.0676, 0.0523], ["O", 0.0352, 0.2791, 0.3536], ["O", 0.9713, 0.0951, 0.7841], ["Hf", 0.7073, 0.0081, 0.0715], ["Ca", 0.3888, 0.9756, 0.89], ["O", 0.3878, 0.8287, 0.5488], ["O", 0.6088, 0.3988, 0.6477], ["Ca", 0.3643, 0.7308, 0.7098], ["O", 0.9568, 0.5591, 0.1178], ["O", 0.4668, 0.6089, 0.8302], ["Ca", 0.1864, 0.2462, 0.4518], ["Ca", 0.5201, 0.4067, 0.8252], ["Hf", 0.8176, 0.7426, 0.6281], ["Ca", 0.4163, 0.8594, 0.1716], ["Ca", 0.9681, 0.4072, 0.2366], ["Ca", 0.5817, 0.8559, 0.5576], ["O", 0.6992, 0.4405, 0.1336], ["O", 0.4044, 0.5855, 0.5607], ["O", 0.0051, 0.8096, 0.2168], ["Hf", 0.8957, 0.2042, 0.401], ["Ca", 0.0445, 0.4493, 0.7135], ["O", 0.37, 0.0122, 0.0737], ["O", 0.8055, 0.8768, 0.1531], ["Hf", 0.0786, 0.4784, 0.0024], ["O", 0.2976, 0.2575, 0.2859], ["O", 0.3579, 0.4904, 0.2917], ["O", 0.7548, 0.666, 0.2367], ["O", 0.8682, 0.0642, 0.3075], ["Ca", 0.5846, 0.2183, 0.5806], ["O", 0.5918, 0.0396, 0.9516], ["O", 0.7856, 0.6414, 0.9936], ["O", 0.7734, 0.1525, 0.5197], ["O", 0.7553, 0.6663, 0.7737], ["Hf", 0.1531, 0.8422, 0.3095], ["O", 0.3264, 0.3987, 0.7703], ["O", 0.8087, 0.3156, 0.3211], ["Hf", 0.8064, 0.461, 0.0058], ["Hf", 0.6629, 0.8014, 0.2755], ["O", 0.7053, 0.4211, 0.884], ["O", 0.2128, 0.1157, 0.803], ["O", 0.9897, 0.1055, 0.5563], ["O", 0.4869, 0.3269, 0.1777], ["O", 0.7499, 0.8954, 0.9149]]}, "run_times": ["r²SCAN and HSE06 on the channel's crystal in our DFT code (4 atoms): 11 s on 16 vCPUs (Intel Xeon).", "melt, quench and vibrations of the glass with PET-MAD, 6 runs (105 atoms): 2,150 to 2,675 s each on 4 vCPUs (AMD EPYC).", "r²SCAN relaxation of the glass in our DFT code, 6 runs (105 atoms): 153 to 1,442 s each on 16 vCPUs (AMD EPYC, Intel Xeon).", "levels of the glass in our DFT code, once with HSE06 and twice with dielectric-dependent PBE0, 6 runs (105 atoms): 426 to 1,017 s each on 16 vCPUs (AMD EPYC, Intel Xeon).", "melt and quench of the insulator on the channel with PET-MAD, 10 runs (287 atoms): 687 to 2,300 s each on 16 vCPUs (AMD EPYC, Intel Xeon).", "r²SCAN relaxation of the stack in our DFT code, 10 runs (377 atoms): 461 to 1,444 s each on 16 vCPUs (AMD EPYC, Intel Xeon)."]}